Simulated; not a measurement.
{"material": "amorphous Lu₀.₆Y₀.₄O₁.₂₉N₀.₁₄ on 4H-SiC", "family": "amorphous insulators on GaN and silicon carbide", "design": {"channel": "4H-SiC", "host": "Lu", "guest": "Y", "share": 0.4, "nitrogen": 0.1}, "what": "one cell of amorphous Lu₀.₆Y₀.₄O₁.₂₉N₀.₁₄", "formula": "Lu24Y16N6O51", "method": "Quenched from the melt with the learned potential PET-MAD, which also gave the vibrations, and relaxed with its cell in r²SCAN (our DFT code). The gap with vibrations is from one snapshot, so its difference from the gap at rest is noisy. A gap is at Γ. It passes over one filled level for every 20 anions, and up to as many empty ones that are spread over fewer than ten atoms. The optical permittivity is from r²SCAN in VASP.", "check_against_measurements": {"summary": "Barriers for holes were compared with 18 photoemission values from three groups, mostly of simple oxides on GaN. A change of insulator within one group's values was 0.63 eV off, against 1.03 eV for predicting no change, but among the metal oxides alone it was hardly better than predicting no change. Barriers for electrons failed the same check (1.6 eV off, no better than no change), and oxynitrides, the interface's own dipole and the other properties are unchecked.", "properties": {"barrier for holes": {"bar": "missed, with an error in a change of 0.63 eV, where 0.5 was allowed and predicting no change gives 1.03", "least_change_taken_as_resolved": "0.65 eV"}}, "failed": {"barrier for electrons": "an error in a change of 1.63 eV, against a bar of 0.50 and 1.60 for predicting no change"}}, "known_limit": "Against 12 measured cases on GaN and SiC, ten of this method's conduction edges were within about 0.8 eV, as often high as low. MgO's was about 3 eV too low, and that of an oxide of Al and Ti 1.5 eV too high. So a change in the barrier for electrons between insulators was no better than predicting none.", "caveats": ["By our own rule, a cell is partly crystallised if its cations' strongest Bragg peak is over half a perfect crystal's. Glassy ones have 0.15 to 0.4 of it, and some lie between.", "The hybrid's gaps of these glasses can miss those of real films by about 2 eV either way. Silica's is 9.9 eV against a measured 8.9 (Afanas'ev and Stesmans, 2000), and MgO's barriers on GaN are 2.3 eV for holes and 0.1 for electrons, against a measured 1.2 and 2.8 (Supardan and colleagues, 2019)."], "quench_ps": 14.1, "partly_crystallised": false, "density_g_cm3": 7.686, "optical_permittivity_zz": 4.03, "gap_ev": {"r2scan": 3.268, "hse06": 4.1, "dielectric_dependent_pbe0": 4.808, "dielectric_dependent_pbe0_with_vibrations": 4.645}, "cations": {"Lu": {"anions_around": 5.792, "median_bond_angstrom": 2.234}, "Y": {"anions_around": 6.0, "median_bond_angstrom": 2.31}}, "largest_force_left_ev_angstrom": 0.041, "structure_from_learned_potential": {"lattice_angstrom": [[11.205, 0.0, 0.0], [0.0, 11.205, 0.0], [0.0, 0.0, 11.205]], "sites_fractional": [["O", 0.5661, 0.9769, 0.1166], ["Y", 0.0132, 0.771, 0.17], ["N", 0.3456, 0.4704, 0.2554], ["O", 0.0973, 0.6395, 0.3049], ["Lu", 0.2839, 0.3663, 0.0895], ["Y", 0.2921, 0.6483, 0.3251], ["N", 0.8986, 0.1371, 0.3394], ["Lu", 0.4907, 0.3361, 0.2923], ["O", 0.6398, 0.4196, 0.184], ["O", 0.0171, 0.4106, 0.8124], ["Lu", 0.8544, 0.3036, 0.759], ["O", 0.1678, 0.0959, 0.518], ["Y", 0.3043, 0.2537, 0.5098], ["O", 0.9838, 0.6387, 0.6334], ["O", 0.4639, 0.7182, 0.4355], ["Lu", 0.5036, 0.0504, 0.4334], ["Lu", 0.6426, 0.0682, 0.7381], ["Lu", 0.011, 0.2177, 0.4885], ["O", 0.3805, 0.9481, 0.3116], ["Lu", 0.2011, 0.0208, 0.342], ["O", 0.9057, 0.4184, 0.2217], ["O", 0.4585, 0.271, 0.1111], ["Y", 0.9473, 0.4767, 0.0191], ["Lu", 0.7902, 0.0375, 0.4798], ["N", 0.0056, 0.4112, 0.5042], ["O", 0.8609, 0.9106, 0.0992], ["O", 0.5641, 0.4751, 0.9337], ["O", 0.8461, 0.6737, 0.4074], ["O", 0.1952, 0.6151, 0.7893], ["Y", 0.7383, 0.0276, 0.203], ["Y", 0.7551, 0.7672, 0.0026], ["O", 0.7132, 0.671, 0.6235], ["Lu", 0.7747, 0.2886, 0.2852], ["N", 0.4689, 0.5786, 0.7155], ["N", 0.7078, 0.9191, 0.8596], ["O", 0.3772, 0.175, 0.3429], ["O", 0.1973, 0.0692, 0.7939], ["O", 0.8203, 0.6766, 0.8439], ["O", 0.2479, 0.337, 0.6832], ["Y", 0.4054, 0.0922, 0.1536], ["Lu", 0.3782, 0.1398, 0.7939], ["Lu", 0.0791, 0.9921, 0.6667], ["Lu", 0.404, 0.429, 0.8304], ["O", 0.0953, 0.3627, 0.1062], ["O", 0.2874, 0.283, 0.9144], ["O", 0.16, 0.8239, 0.6204], ["Y", 0.022, 0.7051, 0.8157], ["O", 0.6219, 0.6711, 0.265], ["Lu", 0.7949, 0.8286, 0.7085], ["Y", 0.6592, 0.7583, 0.4588], ["O", 0.7817, 0.1911, 0.111], ["O", 0.9956, 0.1784, 0.6884], ["O", 0.7945, 0.4111, 0.9162], ["O", 0.3691, 0.041, 0.9723], ["O", 0.5286, 0.259, 0.8126], ["O", 0.4608, 0.3783, 0.4816], ["O", 0.2564, 0.586, 0.531], ["Lu", 0.7697, 0.5593, 0.2644], ["Lu", 0.8458, 0.53, 0.5439], ["O", 0.6699, 0.9304, 0.5919], ["O", 0.3388, 0.5155, 0.9926], ["O", 0.3335, 0.801, 0.8713], ["Lu", 0.1824, 0.0069, 0.9789], ["O", 0.6567, 0.9267, 0.3545], ["O", 0.76, 0.1709, 0.6112], ["Y", 0.5051, 0.5598, 0.1023], ["O", 0.0608, 0.6336, 0.9985], ["Lu", 0.441, 0.5549, 0.5333], ["Y", 0.8685, 0.0319, 0.9305], ["O", 0.5701, 0.7341, 0.0291], ["Y", 0.6282, 0.3019, 0.5487], ["O", 0.9696, 0.8999, 0.8111], ["O", 0.0332, 0.1372, 0.978], ["O", 0.9177, 0.9103, 0.5587], ["Y", 0.6487, 0.3, 0.9845], ["O", 0.1303, 0.2523, 0.3392], ["Lu", 0.124, 0.4894, 0.6469], ["O", 0.1443, 0.843, 0.0527], ["Y", 0.498, 0.8949, 0.9255], ["O", 0.7374, 0.4243, 0.6691], ["O", 0.0804, 0.8778, 0.3319], ["O", 0.4562, 0.154, 0.5875], ["O", 0.1968, 0.0897, 0.1595], ["Lu", 0.2493, 0.6861, 0.9927], ["Lu", 0.026, 0.7645, 0.4809], ["Y", 0.5089, 0.821, 0.2252], ["Lu", 0.3113, 0.7278, 0.7006], ["O", 0.727, 0.4296, 0.4208], ["Lu", 0.1223, 0.2513, 0.8261], ["O", 0.7594, 0.173, 0.8591], ["O", 0.8564, 0.6424, 0.1179], ["O", 0.4768, 0.9871, 0.7619], ["Y", 0.0773, 0.4425, 0.3152], ["Lu", 0.6641, 0.5564, 0.7854], ["O", 0.3607, 0.7152, 0.1551], ["Lu", 0.0304, 0.1938, 0.1722], ["N", 0.6309, 0.1815, 0.3707]]}, "structure_after_r2scan": {"lattice_angstrom": [[11.328, -0.158, 0.127], [-0.158, 11.374, -0.295], [0.127, -0.295, 10.947]], "sites_fractional": [["O", 0.5643, 0.9776, 0.1084], ["Y", 0.0202, 0.7665, 0.1597], ["N", 0.3551, 0.477, 0.2565], ["O", 0.1038, 0.643, 0.3181], ["Lu", 0.2817, 0.3657, 0.0952], ["Y", 0.2961, 0.6489, 0.3344], ["N", 0.8968, 0.1476, 0.348], ["Lu", 0.5015, 0.3327, 0.2856], ["O", 0.6407, 0.4251, 0.1798], ["O", 0.0202, 0.405, 0.824], ["Lu", 0.8592, 0.3045, 0.7602], ["O", 0.1611, 0.1, 0.5061], ["Y", 0.2918, 0.2602, 0.4955], ["O", 0.9739, 0.6619, 0.6411], ["O", 0.4461, 0.7298, 0.5048], ["Lu", 0.5, 0.0668, 0.422], ["Lu", 0.6554, 0.0628, 0.7434], ["Lu", 0.0121, 0.2263, 0.4899], ["O", 0.3825, 0.9439, 0.3103], ["Lu", 0.2046, 0.0085, 0.3377], ["O", 0.8972, 0.4384, 0.2309], ["O", 0.4551, 0.2684, 0.1002], ["Y", 0.951, 0.4721, 0.0268], ["Lu", 0.7961, 0.031, 0.4806], ["N", 0.992, 0.4193, 0.5116], ["O", 0.867, 0.9256, 0.1011], ["O", 0.566, 0.4687, 0.9445], ["O", 0.8342, 0.6821, 0.4158], ["O", 0.1843, 0.6393, 0.7802], ["Y", 0.7285, 0.0473, 0.2042], ["Y", 0.7569, 0.7813, 0.0126], ["O", 0.7022, 0.6702, 0.6385], ["Lu", 0.7797, 0.2989, 0.3059], ["N", 0.5141, 0.4854, 0.6944], ["N", 0.7164, 0.9189, 0.8649], ["O", 0.3699, 0.1705, 0.3315], ["O", 0.1997, 0.0672, 0.7817], ["O", 0.8275, 0.6825, 0.8571], ["O", 0.2236, 0.3396, 0.6726], ["Y", 0.4061, 0.0909, 0.1415], ["Lu", 0.3831, 0.1229, 0.7816], ["Lu", 0.077, 0.9958, 0.6522], ["Lu", 0.4211, 0.4037, 0.8392], ["O", 0.0929, 0.3605, 0.1164], ["O", 0.2921, 0.269, 0.9107], ["O", 0.1688, 0.8379, 0.5817], ["Y", 0.0222, 0.7215, 0.8401], ["O", 0.5934, 0.67, 0.2887], ["Lu", 0.8097, 0.8214, 0.7105], ["Y", 0.6417, 0.7661, 0.4802], ["O", 0.8028, 0.2002, 0.1145], ["O", 0.9904, 0.1737, 0.6859], ["O", 0.7942, 0.4182, 0.9209], ["O", 0.3635, 0.0183, 0.9615], ["O", 0.539, 0.2445, 0.8056], ["O", 0.4566, 0.3657, 0.4724], ["O", 0.2632, 0.5738, 0.5424], ["Lu", 0.7562, 0.5701, 0.2686], ["Lu", 0.8371, 0.5383, 0.5486], ["O", 0.6908, 0.9214, 0.6012], ["O", 0.3357, 0.5088, 0.989], ["O", 0.3732, 0.7628, 0.842], ["Lu", 0.1754, 0.0056, 0.9671], ["O", 0.6518, 0.9308, 0.3576], ["O", 0.7366, 0.1715, 0.6018], ["Y", 0.4978, 0.5609, 0.1112], ["O", 0.0718, 0.6194, 0.0137], ["Lu", 0.4499, 0.5393, 0.5333], ["Y", 0.8725, 0.0404, 0.9353], ["O", 0.5736, 0.7329, 0.0349], ["Y", 0.5969, 0.3159, 0.5974], ["O", 0.9774, 0.9091, 0.8085], ["O", 0.0401, 0.14, 0.9763], ["O", 0.9233, 0.9157, 0.5529], ["Y", 0.6577, 0.3042, 0.9968], ["O", 0.1329, 0.2696, 0.3424], ["Lu", 0.1161, 0.494, 0.6575], ["O", 0.1317, 0.831, 0.0013], ["Y", 0.5055, 0.8843, 0.9121], ["O", 0.7538, 0.4231, 0.6769], ["O", 0.0753, 0.8759, 0.319], ["O", 0.4355, 0.1592, 0.5846], ["O", 0.1917, 0.0788, 0.1581], ["Lu", 0.2602, 0.6775, 0.9721], ["Lu", 0.0173, 0.7638, 0.4719], ["Y", 0.5118, 0.8267, 0.2187], ["Lu", 0.3021, 0.7423, 0.66], ["O", 0.7091, 0.4439, 0.4262], ["Lu", 0.1267, 0.2499, 0.8212], ["O", 0.7666, 0.1768, 0.8639], ["O", 0.854, 0.6583, 0.1269], ["O", 0.4886, 0.9799, 0.7495], ["Y", 0.0676, 0.4509, 0.3213], ["Lu", 0.6766, 0.547, 0.8013], ["O", 0.3551, 0.7169, 0.1555], ["Lu", 0.0301, 0.1895, 0.1767], ["N", 0.6212, 0.1821, 0.3275]]}, "run_times": ["r²SCAN and HSE06 on the channel's crystal in our DFT code (8 atoms): 8 s on 16 vCPUs (Intel Xeon).", "melt, quench and vibrations of the glass with PET-MAD, 6 runs (97 atoms): 1,610 to 1,893 s each on 4 vCPUs (AMD EPYC).", "r²SCAN relaxation of the glass in our DFT code, 6 runs (97 atoms): 231 to 639 s each on 16 vCPUs (AMD EPYC, Intel Xeon).", "levels of the glass in our DFT code, once with HSE06 and twice with dielectric-dependent PBE0, 6 runs (97 atoms): 412 to 849 s each on 16 vCPUs (AMD EPYC, Intel Xeon).", "melt and quench of the insulator on the channel with PET-MAD, 10 runs (272 atoms): 753 to 1,747 s each on 16 vCPUs (AMD EPYC, Intel Xeon).", "r²SCAN relaxation of the stack in our DFT code, 10 runs (368 atoms): 267 to 894 s each on 16 vCPUs (AMD EPYC, Intel Xeon)."]}